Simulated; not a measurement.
{"formula": "Ba2Co4O7Cl", "space_group": "P-1", "property": "relaxed structure and formation energy", "method": {"name": "r²SCAN+U (U = 2.3 eV on Co)", "program": "dft", "known_error": "On oxides and halides with a U in our tests, it missed measured formation enthalpies by 0.03 eV per atom and volumes by 1% on average. Its competing phases and elements may have used any of our builds. Put on one zero, their energies agreed within 0.13 meV per atom in nine of ten, but about one magnetic run in fifty ended in another state."}, "notes": ["A learned potential took the relaxation's first steps, and DFT finished it. No distortion of lower symmetry was looked for, except any that an order of spins or orbitals brings, so the crystal may be unstable against one.", "The hull is built from a list of measured and predicted phases of these elements, in the same method. Most of those were relaxed by a learned potential and then loosely by DFT, which in a few left the potential's cell as it was.", "The energies of the metals with a U, and of O₂, F₂ and Cl₂, each have a shift that is fitted to measured formation enthalpies.", "The states at the Fermi level are averaged over about 0.1 eV.", "A label such as Ba1 counts that element's sites, in the structure's order.", "The formation energy is relative to bcc Ba, Co's fitted energy, Cl₂'s fitted energy and O₂'s fitted energy.", "Our list of phases has no other structure of this formula, so none was compared.", "r²SCAN+U can choose the wrong magnetic order, or give one to a crystal that really has none.", "With a U, an order of the d orbitals can distort a crystal far more than it really does."], "caution": "Some of these results are doubtful; see the notes after them.", "structure": {"cell": {"a": 5.725, "b": 5.74, "c": 15.554, "alpha": 79.56, "beta": 79.41, "gamma": 60.11}, "sites": [["Ba", "2i", 0.0692, 0.0708, 0.7908], ["Ba", "2i", 0.2129, 0.2102, 0.3642], ["Co", "1a", 0, 0, 0], ["Co", "1c", 0, 0.5, 0], ["Co", "1d", 0.5, 0, 0], ["Co", "1e", 0.5, 0.5, 0], ["Co", "2i", 0.2823, 0.28, 0.1552], ["Co", "2i", 0.3964, 0.3981, 0.809], ["Cl", "2i", 0.139, 0.142, 0.5803], ["O", "2i", 0.0522, 0.5899, 0.769], ["O", "2i", 0.1561, 0.1582, 0.0705], ["O", "2i", 0.1577, 0.6144, 0.0711], ["O", "2i", 0.3547, 0.3542, 0.9361], ["O", "2i", 0.3845, 0.8426, 0.9295], ["O", "2i", 0.4098, 0.9443, 0.2299], ["O", "2i", 0.4152, 0.4061, 0.2311]], "relaxed_in": "r²SCAN+U (U = 2.3 eV on Co)", "before_relaxation": {"source": "a calculated one from the Materials Project", "space_group": "R-3m", "cell": {"a": 5.743, "c": 46.02}, "sites": [["Ba", "6c", 0, 0, 0.0699], ["Ba", "6c", 0, 0, 0.2109], ["Co", "3a", 0, 0, 0], ["Co", "6c", 0, 0, 0.2802], ["Co", "6c", 0, 0, 0.3974], ["Co", "9e", 0.5, 0, 0], ["Cl", "6c", 0, 0, 0.1398], ["O", "6c", 0, 0, 0.3546], ["O", "18h", 0.1532, 0.8468, 0.2559], ["O", "18h", 0.1611, 0.8389, 0.6889]]}}, "values": {"formation_energy_eV_per_atom": -1.825, "energy_above_hull_meV_per_atom": 23, "band_gap_eV": 0.0, "states_at_fermi_level_per_eV_per_atom": 0.3, "unenhanced_sommerfeld_coefficient_mJ_per_K2_per_mol_of_atoms": 0.7, "density_g_per_cm3": 5.04, "volume_Å3_per_atom": 15.47, "magnetic_order": "ferromagnetic", "kind_of_order_is_decided_in_this_method": false, "net_moment_μB_per_formula_unit": 5.0, "dimensions_of_bonding": 3, "is_polar": false, "nearest_neighbours_Å": {"Co–O": 1.86, "Ba–O": 2.54, "Ba–Cl": 3.2}, "neighbours": {"Ba1": "9 O at 2.76 to 2.92 Å, 1 Co at 3.18 Å and 1 Cl at 3.20 Å", "Ba2": "3 O (2 at 2.54 and 1 at 2.56 Å), 1 Co at 3.18 Å and 4 Cl (1 at 3.29 and 3 at 3.42 Å)", "Co1": "6 O (4 at 2.09 and 2 at 2.10 Å) [CoO₆ octahedron, angles 84 to 96°]", "Co2, Co3 and Co4": "6 O at 1.92 Å [CoO₆ octahedron, angles 83 to 97°]", "Co5": "6 O (3 at 1.92, 1 at 1.98 and 2 at 1.99 Å) [CoO₆ octahedron, angles 83 to 95°]", "Co6": "4 O (1 at 1.86, 2 at 1.88 and 1 at 1.93 Å) [CoO₄ tetrahedron]", "Cl": "5 Ba (1 at 3.20, 1 at 3.29 and 3 at 3.42 Å)", "O1 and O7": "2 Co at 1.88 to 1.92 Å (124° apart) and 3 Ba (1 at 2.54 and 2 at 2.87 to 2.92 Å)", "O2, O3 and O5": "4 Co at 1.92 to 2.10 Å and 1 Ba at 2.76 to 2.77 Å", "O4": "4 Co (3 at 1.92 and 1 at 1.93 Å)", "O6": "2 Co at 1.86 and 1.92 Å (125° apart) and 3 Ba (1 at 2.56, 1 at 2.86 and 1 at 2.90 Å)"}, "shortest_distances_of_other_pairs_Å": {"Co–Co": 2.86}, "lowest_mixture_of_other_formulas": [{"formula": "Co3O4", "space_group": "Fd-3m", "share_of_atoms": 0.458, "formation_energy_eV_per_atom": -1.309, "structure_is_from": "the Materials Project"}, {"formula": "Ba2Co2O5", "space_group": "P2_1", "share_of_atoms": 0.268, "formation_energy_eV_per_atom": -2.057, "structure_is_from": "our own calculations"}, {"formula": "Ba6Co5O13", "space_group": "C2", "share_of_atoms": 0.143, "formation_energy_eV_per_atom": -2.142, "structure_is_from": "our own calculations"}, {"formula": "Ba4OCl6", "space_group": "P6_3mc", "share_of_atoms": 0.131, "formation_energy_eV_per_atom": -2.984, "structure_is_from": "the Materials Project"}], "energy_above_that_mixture_meV_per_atom": 23}, "notes_on_the_results": {"notes": ["The crystal's structure is within 0.1 Å of space group R-3m.", "The crystal's relaxation began in space group R-3m with 28 atoms in the primitive cell, and didn't keep that symmetry.", "Through its 1 Cl and 9 O, Ba1 shares faces with 3 Ba and 4 Co, edges with 3 Co, and corners with 7 Ba and 6 Co. Through its 4 Cl and 3 O, Ba2 shares faces with 3 Ba and 1 Co, edges with 3 Ba, and corners with 7 Ba and 3 Co. Through its 4 to 6 O, each Co shares faces with 0 to 4 Ba, edges with 0 to 3 Ba and 0 to 8 Co, and corners with 0 to 4 Ba and 2 to 6 Co (Co–O–Co 120 to 171°).", "The magnetic order is undecided, since a search that included doubled cells couldn't be completed, and an order in one may lie lower.", "Occupations of the d shells' natural orbitals, out of 1 for each spin, with U = 2.3 eV on Co: Co1, majority 1.00 × 3, 0.99 × 2 and minority 0.99 × 2, 0.13, 0.12, 0.05; Co5, majority 1.00 × 3, 0.35, 0.34 and minority 0.99 × 3, 0.30, 0.29; Co6, majority 1.00 × 2, 0.99 × 3 and minority 0.98, 0.65, 0.20, 0.19, 0.16; Co2, 1.00, 0.99 × 2, 0.33 × 2 in both spins. Other sites are left out.", "The electrons with a U may settle in several states, and this is the lowest that a search found in this cell. The orbitals with a U have less symmetry than the starting structure, and the atoms were free to follow.", "Its Fermi level lies about 0.1 eV above a gap of about 0.5 eV, with 1 electron between them for every 28 atoms, and about 0.1 eV below a gap of about 1.5 eV, with 1 hole between them for every 28 atoms. A functional without exact exchange, or a high symmetry, can spread out a carrier that the real crystal traps.", "The crystal comes out as a metal with its U, which suits insulators: a U favours moments, and an order of charges or orbitals that would open a gap can be missed."]}, "run_times": {"relaxation_and_ground_state": ["r²SCAN+U single point (28 atoms, 25 k-points, spin-polarised): 2.1 min on 4 vCPUs (AMD EPYC).", "r²SCAN+U single point, 17 runs (spin-polarised): from 57 s (28 atoms, 25 k-points) to 37 min (28 atoms, 72 k-points, light settings) on 16 vCPUs, summing to 4.1 h.", "r²SCAN+U single point, 7 runs (56 atoms, spin-polarised): from 13 min (36 k-points, light settings) to 1.7 h (48 k-points) on 32 vCPUs, summing to 3.5 h.", "r²SCAN+U search for the lowest filling of the orbitals (28 atoms, 16 k-points, spin-polarised, light settings): 21 min on 16 vCPUs (AMD EPYC).", "r²SCAN+U search for the lowest filling of the orbitals, 4 runs (28 atoms, 9 k-points, spin-polarised, light settings): 92 s to 48 min each on 4 vCPUs, summing to 1.7 h.", "r²SCAN+U single point (28 atoms, 25 k-points, spin-polarised): 71 s on 4 vCPUs (AMD EPYC).", "r²SCAN+U single point, 59 runs: from 10 s (28 atoms, 16 k-points, spin-polarised, light settings) to 6.3 min (56 atoms, 36 k-points, spin-polarised, light settings) on 16 vCPUs, summing to 2.0 h.", "r²SCAN+U single point, 3 runs (28 atoms, 25 k-points, spin-polarised): 2.8 to 8.6 min each on 4 vCPUs (AMD EPYC), summing to 15 min.", "r²SCAN+U single point (28 atoms, 25 k-points, spin-polarised): 71 s on 16 vCPUs (AMD EPYC).", "r²SCAN+U single point, with its SCF unconverged (28 atoms, 25 k-points, spin-polarised): 11 min on 4 vCPUs (AMD EPYC).", "r²SCAN+U single point, with its SCF unconverged, 7 runs (56 atoms, spin-polarised): from 5.9 min (36 k-points, light settings) to 43 min (48 k-points) on 16 vCPUs (AMD EPYC), summing to 86 min.", "r²SCAN+U single point, with its SCF unconverged, 2 runs (56 atoms, 120 k-points, spin-polarised): 89 min to 2.9 h each on 32 vCPUs (AMD EPYC).", "r²SCAN+U relaxation, 16 runs (spin-polarised): from 2.1 min (28 atoms, 252 k-points, 2 steps) to 42 min (56 atoms, 126 k-points, 19 steps) on 16 vCPUs (AMD EPYC), summing to 3.6 h.", "r²SCAN+U relaxation, with its SCF unconverged, 5 runs (28 atoms, spin-polarised): from 7.1 min (112 k-points) to 30 min (252 k-points) on 16 vCPUs (AMD EPYC), summing to 89 min.", "r²SCAN+U relaxation, 5 runs (28 atoms, spin-polarised): from 53 min (252 k-points, 2 steps) to 4.2 h (252 k-points, 13 steps) on 32 vCPUs, summing to 11 h.", "r²SCAN+U single point, out of memory (56 atoms, 120 k-points, spin-polarised): 18 s on 32 vCPUs (AMD EPYC).", "r²SCAN+U single point with band energies, 2 runs (28 atoms, 252 k-points, spin-polarised): 2.9 min (bands at 52 k-points) and 3.9 min (bands at 322 k-points) on 16 vCPUs (AMD EPYC).", "Together these used 812 vCPU-hours."]}}